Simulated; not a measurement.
{"formula": "MnSn2SbS5", "space_group": "Cmc2_1", "property": "altermagnetism and spin splitting", "method": {"name": "r²SCAN+rVV10", "program": "dft", "known_error": "Its classing of a given order agreed with a second analysis for all 137 antiferromagnets in our tests, so it is as sure as the calculated order and structure."}, "notes": ["The values leave out spin–orbit coupling.", "The remaining notes are on the crystal's structure and ground state.", "A non-collinear magnetic order, of which none was calculated, may be lower.", "r²SCAN+rVV10 can give a metal moments that are too large, or that the real one lacks, and can choose the wrong order."], "caution": "The crystal's structure or ground state is in some doubt; see the notes after the results.", "values": {"is_altermagnet": false, "largest_spin_moment_within_a_sphere_μB": 3.5, "best_other_order_less_best_altermagnet_meV_per_magnetic_atom": -22}, "structure": {"cell": {"a": 3.874, "b": 17.596, "c": 12.485}, "sites": [["Mn", "4a", 0, 0.0628, 0], ["Sn", "4a", 0, 0.3592, 0.3138], ["Sn", "4a", 0, 0.3979, 0.9707], ["Sb", "4a", 0, 0.3045, 0.6802], ["S", "4a", 0, 0.0284, 0.3694], ["S", "4a", 0, 0.1598, 0.6686], ["S", "4a", 0, 0.192, 0.0289], ["S", "4a", 0, 0.2167, 0.3307], ["S", "4a", 0, 0.4761, 0.5902]], "relaxed_in": "r²SCAN+rVV10", "starting_structure": "a calculated one from the Alexandria database"}, "ground_state": {"method": "r²SCAN+rVV10", "program": "dft", "energy_above_hull_meV_per_atom": 118, "magnetic_order": "antiferromagnetic"}, "notes_on_the_results": {"notes": ["In the calculated order, spins are opposed in all of the Mn–Mn pairs at 3.87 Å. The real crystal's pattern can be another.", "It isn't an altermagnet, since a translation takes one spin's atoms to the other's, which makes the two spins' bands the same at every k-point. Of the orders that were searched, the best altermagnet lies 22 meV per Mn higher. That compares the best order of each sort on the structure and k-points of the search's rougher runs, and so leaves out what each gains by relaxing.", "The remaining notes are on the crystal's structure and ground state.", "Against the structure on which the magnetic orders were first compared, the lowest one's relaxation strains the crystal by up to 1.2% and shifts atoms by up to 0.09 Å.", "The ground state's bands, in r²SCAN+rVV10, touch or overlap only slightly, and that functional can close a real gap."]}}